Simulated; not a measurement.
{"formula": "CuCd2(AsO4)2", "space_group": "P-1", "property": "magnetic ground state among collinear orders", "method": {"name": "r²SCAN+U (U = 3 eV on Cu)", "program": "dft", "known_error": "It can choose the wrong order, or give one to a crystal that really has none, and on three antiferromagnets of divalent Cu in our tests, r²SCAN with a U made the strongest coupling 1.3 to 1.9 times the measured one. Its competing phases and elements may have used any of our builds. Put on one zero, their energies agreed within 0.13 meV per atom in nine of ten, but about one magnetic run in fifty ended in another state."}, "notes": ["The moments are spins alone, and a site's is that within a sphere whose radius is about 0.4 of its atom's shortest bond.", "A label such as O2 counts that element's sites, in the structure's order.", "In our tests on ten oxides and oxychlorides of divalent Cu, the gap in r²SCAN with a U missed measured ones by 0.4 eV on average, and was from 1.0 too narrow to 0.4 too wide."], "caution": "Some of these results are doubtful; see the notes after them.", "values": {"magnetic_order": "antiferromagnetic", "kind_of_order_is_decided_in_this_method": true, "net_moment_μB_per_formula_unit": 0.0, "site_moments_μB": {"Cu": [0.72, -0.72], "O2": [0.05, -0.05], "O3": [0.06, -0.06]}, "list_of_orders": [{"order": "the ground state's order (spins opposed in none of the Cu–Cu pairs at 4.94 Å, all at 5.74 Å and all at 6.99 Å)", "energy_meV_per_magnetic_atom": -0.9}, {"order": "spins opposed in none of the Cu–Cu pairs at 4.94 Å, all at 5.74 Å and none at 6.99 Å", "energy_meV_per_magnetic_atom": -0.9}, {"order": "parallel spins", "energy_meV_per_magnetic_atom": 0}, {"order": "spins opposed in none of the Cu–Cu pairs at 4.94 Å, none at 5.74 Å and all at 6.99 Å", "energy_meV_per_magnetic_atom": 0.0}, {"order": "spins opposed in all of the Cu–Cu pairs at 4.94 Å, all at 5.74 Å and all at 6.99 Å", "energy_meV_per_magnetic_atom": 0.1}]}, "structure": {"cell": {"a": 4.938, "b": 5.743, "c": 6.988, "alpha": 72.07, "beta": 85.4, "gamma": 70.03}, "sites": [["Cu", "1a", 0, 0, 0], ["Cd", "2i", 0.2826, 0.2693, 0.3133], ["As", "2i", 0.378, 0.3202, 0.7857], ["O", "2i", 0.1976, 0.6311, 0.6655], ["O", "2i", 0.2292, 0.2089, 0.0092], ["O", "2i", 0.2876, 0.6837, 0.1636], ["O", "2i", 0.3804, 0.1257, 0.6463]], "relaxed_in": "r²SCAN+U (U = 3 eV on Cu)", "starting_structure": "a calculated one from the Open Quantum Materials Database"}, "ground_state": {"method": "r²SCAN+U", "program": "dft", "energy_above_hull_meV_per_atom": 0}, "notes_on_the_results": {"notes": ["By their coarse meshes of k-points, the list's energies can be several meV off.", "Spins are parallel out to 4.94 Å, and opposed in all of the Cu–Cu pairs at 5.74 Å and in all at 6.16 Å. The spins form alternating (011) layers, 4.8 Å apart.", "This is the lowest state found from nine collinear starts. The list's distances and energies, per Cu, are from rougher runs with fewer k-points, on the structure relaxed from parallel spins. With the full k-points, and relaxed only where that promised a gain, this state lies 0.9 meV per Cu below parallel spins. Relaxing this order promised next to no gain, so its structure is the one to which the parallel start relaxed. The list leaves out further states, from +0.1 up.", "The electrons with a U may settle in several states, and this is the lowest that a search found in this cell."]}}